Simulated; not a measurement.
{"series": "Co in place of Ga at the dislocations of GaN", "what_changes": "the dislocation", "about": "These values are gathered from the members' own records, and the series may have further members that aren't given here. A pair of members is compared in the methods that have both. The methods disagree on it if two put it in opposite orders, each by more than any stated margin, and it's otherwise too close to tell if one is within that margin. Signs are counted likewise. A percentage is null where the mean size is within the margin. Agreement between methods doesn't show that they're right.", "quantities": [{"quantity": "the binding energy at the best place found, with the Fermi level at mid-gap unless a note says otherwise, in eV (positive for attraction)", "methods_and_checks": ["Plane-wave PAW DFT, on periodic arrays of dislocations 1 to 4 nm apart. r²SCAN relaxed the structures, and the other methods are single points. This kind of calculation missed its small check against measurements. In Si, r²SCAN binds neutral O 44% and neutral B 90% more strongly than measured, and neutral Au 53% more weakly, though measurements average over sites. A weaker check of sites, mostly against images of nitride alloys, passed with 9 of 10: in eight cases in GaN, AlN and diamond (four from one experiment) r²SCAN puts the solute on the observed side of the core, as its size alone would, and in GaN it picks the dislocation that gathers more Al, but not the one that gathers more Mg. Binding energies in other hosts, and the charge levels, are unchecked."], "members": [{"member": "perfect basal screw dislocation (shuffle set)", "note": "Its charge is −1 at the core and −1 in the perfect crystal.", "r²SCAN": 0.69, "HSE06": 0.67, "dielectric-dependent r²SCAN hybrid": 0.71}, {"member": "threading edge (a-type) dislocation (5/7 ring)", "note": "Its charge is +1 at the core and −1 in the perfect crystal. Its Fermi level is 51% of the way up the gap. Its record lists doubts.", "r²SCAN": 1.83, "HSE06": 1.72, "dielectric-dependent r²SCAN hybrid": 1.56}, {"member": "threading edge (a-type) dislocation (8 ring)", "note": "Its charge is −1 at the core and −1 in the perfect crystal. Its record lists doubts.", "r²SCAN": 0.89, "HSE06": 0.89, "dielectric-dependent r²SCAN hybrid": 0.95}, {"member": "threading screw (c-type) dislocation", "note": "Its charge is 0 at the core and −1 in the perfect crystal.", "r²SCAN": 2.09, "HSE06": 1.81, "dielectric-dependent r²SCAN hybrid": 1.67}, {"member": "threading mixed (a+c) dislocation", "note": "Its charge is 0 at the core and −1 in the perfect crystal. Its record lists doubts.", "r²SCAN": 1.48, "HSE06": 1.06, "dielectric-dependent r²SCAN hybrid": 0.99}], "agreement": {"margin": 0.03, "all methods": {"on_each_member's_sign": {"agree": 5, "disagree": 0}, "on_each_pair's_order": {"agree": 10, "disagree": 0}}, "HSE06 against r²SCAN": {"on_each_member's_sign": {"agree": 5, "disagree": 0}, "on_each_pair's_order": {"agree": 10, "disagree": 0}, "mean_difference": -0.166, "mean_absolute_difference_as_percent_of_the_mean_size": 11.9, "mean_absolute_difference_in_changes_between_members_as_percent_of_their_mean_size": 29.4}, "dielectric-dependent r²SCAN hybrid against r²SCAN": {"on_each_member's_sign": {"agree": 5, "disagree": 0}, "on_each_pair's_order": {"agree": 10, "disagree": 0}, "mean_difference": -0.22, "mean_absolute_difference_as_percent_of_the_mean_size": 18.1, "mean_absolute_difference_in_changes_between_members_as_percent_of_their_mean_size": 41.2}}}]}